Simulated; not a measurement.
{"formula": "K3UO4", "space_group": "P2/c", "property": "electric field gradients and quadrupole couplings", "method": {"name": "r²SCAN+U (U = 1 eV on uranium)", "program": "dft", "known_error": "In our tests on 74 crystals, none a known magnet or with a U, 83 quadrupole couplings lay typically 10% from the measured ones, but small ones can be far off, and in four salts with nearly degenerate d orbitals Fe's Mössbauer splittings were mostly 1.6 to 3 times too large."}, "notes": ["The gradients are for atoms at rest. Vzz is the tensor's principal value of largest size. A coupling is the size of eQVzz/h, for the isotope's tabulated quadrupole moment Q (Stone, IAEA, INDC(NDS)-0833, 2021). A site's number counts its element's sites in the structure's order.", "Spin–orbit coupling is left out, which can move the gradients at and beside U. In our tests it moved some heavy elements' by next to nothing, and Bi's in Bi₂Se₃ by over half.", "The gradients are those of the magnetic state, whose order, uneven filling of the orbitals or slight distortion can give a site a gradient or an asymmetry that the structure's symmetry forbids. Where it makes a site's atoms differ, the largest is given. An NQR line leaves out the hyperfine field of that order, which would split it.", "The remaining notes are on the crystal's structure and ground state.", "The ground state's moments on uranium are the spins alone, without the orbital moments that spin–orbit coupling brings. The real moments on uranium, and their order, may be quite different, or they may vanish.", "In our tests on UO₂, CeO₂ and CeF₃, the gap in r²SCAN+U was about 1 to 3 eV too narrow (against the measured gaps in Chen and Kaltsoyannis, J. Phys. Chem. C 126, 11426, 2022; Lukens et al., Chemical Science, 2023; and Itoh et al., Journal of Luminescence, 2009).", "With spin–orbit coupling a gap in r²SCAN+U is usually too narrow, so it needn't be nearer the real one than the gap without.", "r²SCAN+U can choose the wrong magnetic order, or give one to a crystal that really has none."], "caution": "The crystal's structure or ground state is in some doubt; see the notes after the results.", "values": {"sites": {"K1": {"Vzz_1e21_V_per_m2": -5.16, "asymmetry": 0.42, "Vzz_axis": "at 34° to its shortest bond (to O)", "isotope": "39K", "quadrupole_coupling_size_MHz": 7.52, "highest_NQR_line_MHz": 3.87}, "K2": {"Vzz_1e21_V_per_m2": -5.53, "asymmetry": 0.17, "Vzz_axis": "at 13° to its shortest bond (to O)", "isotope": "39K", "quadrupole_coupling_size_MHz": 8.06, "highest_NQR_line_MHz": 4.05}, "K3": {"Vzz_1e21_V_per_m2": -3.45, "asymmetry": 0.78, "Vzz_axis": "along b", "isotope": "39K", "quadrupole_coupling_size_MHz": 5.03, "highest_NQR_line_MHz": 2.76}, "U": {"Vzz_1e21_V_per_m2": null}, "O1": {"Vzz_1e21_V_per_m2": -1.37, "asymmetry": 0.21, "isotope": "17O", "quadrupole_coupling_size_MHz": 0.85, "highest_NQR_line_MHz": 0.253}, "O2": {"Vzz_1e21_V_per_m2": -1.82, "asymmetry": 0.3, "isotope": "17O", "quadrupole_coupling_size_MHz": 1.13, "highest_NQR_line_MHz": 0.332}}}, "structure": {"cell": {"a": 6.566, "b": 7.454, "c": 6.217, "beta": 109.37}, "sites": [["K", "2e", 0, 0.1215, 0.25], ["K", "2e", 0, 0.6229, 0.25], ["K", "2f", 0.5, 0.3855, 0.25], ["U", "2f", 0.5, 0.8807, 0.25], ["O", "4g", 0.2913, 0.3128, 0.5605], ["O", "4g", 0.3185, 0.0898, 0.0052]], "relaxed_in": "r²SCAN+U (U = 1 eV on uranium)", "starting_structure": "a guess, made by putting other elements into another crystal's structure, and relaxing or resizing it with learned potentials"}, "ground_state": {"method": "r²SCAN+U", "program": "dft", "energy_above_hull_meV_per_atom": 0, "magnetic_order": "antiferromagnetic"}, "notes_on_the_results": {"notes": ["In 10²¹ V/m², Vzz comes out as +29.3 (asymmetry 0.76) at U. That isn't given as a value, since the f shell may be partly filled, and this calculation can't be relied on for which of its orbitals are filled.", "The remaining notes are on the crystal's structure and ground state.", "Learned potentials relaxed some other structures of this formula and put them higher, and DFT didn't calculate them, so one may still be lower.", "The electrons with a U may settle in several states, and this is the lowest that a search found in this cell."]}, "run_times": {"this_property": ["r²SCAN+U single point with electric field gradients (16 atoms, 144 k-points, spin-polarised): 76 s on 16 vCPUs (Intel Xeon)."]}}